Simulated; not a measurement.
{"formula": "CeCu6O8Cl", "space_group": "Fm-3m", "property": "band gap", "method": {"name": "HSE06, without phonons or spin–orbit coupling", "program": "dft", "known_error": "In our tests HSE06 and r²SCAN disagreed on which magnets are half-metals, as on Co₂MnSi and Co₂FeSi, and we have no test of one spin's gap against measurement."}, "notes": ["HSE06 exaggerates a metal's splitting of the spins, and can make a half-metal of one that really has no such gap, or no moments.", "The calculation keeps the crystal's symmetry, so it could miss a gap that needs orbitals or charges to order, or atoms to pair.", "The remaining notes are on the crystal's structure and ground state.", "r²SCAN leaves the 4f electron of trivalent Ce at the Fermi level, which can make an insulator a metal. A partly filled 4f shell has several states in r²SCAN, and a calculation can end in one that is up to 0.1 eV per atom above the lowest.", "Without a U, r²SCAN can turn an insulating oxide or halide with moments into a metal.", "r²SCAN can give a metal moments that are too large, or that the real one lacks, and can choose the wrong order."], "structure": {"cell": {"a": 9.264}, "sites": [["Ce", "4a", 0, 0, 0], ["Cu", "24d", 0, 0.25, 0.25], ["O", "32f", 0.1449, 0.1449, 0.1449], ["Cl", "4b", 0.5, 0.5, 0.5]], "relaxed_in": "r²SCAN", "starting_structure": "a calculated one, made by putting other elements into a structure from the Materials Project or the Crystallography Open Database and relaxing it with the learned potential PET-OMat"}, "values": {"band_gap_eV": 0.0, "gap_of_one_spin_eV": 2.72, "sizes_of_the_largest_moments_within_atomic_spheres_μB": {"Cu": 0.71}}, "ground_state": {"method": "r²SCAN", "program": "dft", "energy_above_hull_meV_per_atom": 0, "band_gap_eV": 0.0, "magnetic_order": "ferrimagnetic"}, "notes_on_the_results": {"notes": ["The valence and conduction bands overlap, by at least 0.08 eV.", "It is a half-metal in HSE06: the minority spin has a gap of 2.72 eV, with the Fermi level about 0.4 eV above the gap's lower edge.", "In r²SCAN it is a half-metal too."]}, "run_times": {"this_property": ["HSE06 single point with band energies, 2 runs (16 atoms, 75 k-points, bands at 8 k-points, spin-polarised): 5.7 to 6.3 min each on 16 vCPUs (Intel Xeon).", "PBEsol+U single point, 2 runs (16 atoms, 16 k-points, spin-polarised): 22 to 28 s each on 4 vCPUs (Intel Xeon).", "PBEsol+U search for the lowest filling of the orbitals (16 atoms, 16 k-points, spin-polarised, light settings): 23 s on 4 vCPUs (Intel Xeon).", "Together these used 3.3 vCPU-hours."]}}